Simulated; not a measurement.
{"formula": "K3NiO2", "space_group": "P4_2/mnm", "property": "lattice thermal conductivity", "of": {"temperature_K": 300}, "method": {"name": "harmonic phonons by finite displacements in r²SCAN", "program": "Our DFT code for the forces and phonopy 4.13 for the interpolation, with our own scripts for the force constants and sums", "known_error": "In our tests of r²SCAN, 11 of 136 crystals with a measured structure had an imaginary mode, and in 7 crystals whose lowest mode was at 20i to 73i cm⁻¹, VASP's lay within 9 cm⁻¹ of it."}, "notes": ["The remaining notes are on the crystal's structure and ground state.", "r²SCAN can choose the wrong magnetic order, or give one to a crystal that really has none."], "caution": "Some of these results are doubtful; see the notes after them.", "values": {"conductivity_W_per_m_K": null}, "structure": {"cell": {"a": 6.048, "c": 6.901}, "sites": [["K", "2a", 0, 0, 0], ["K", "4d", 0, 0.5, 0.25], ["Ni", "2b", 0, 0, 0.5], ["O", "4f", 0.2951, 0.2951, 0]], "relaxed_in": "r²SCAN", "starting_structure": "a calculated one from the Materials Project"}, "ground_state": {"method": "r²SCAN", "program": "our DFT code", "energy_above_hull_meV_per_atom": 0, "magnetic_order": "ferromagnetic", "kind_of_order_is_decided_in_this_method": false}, "notes_on_the_results": {"notes": ["No conductivity was calculated, since the Boltzmann equation needs every phonon to be real.", "There are imaginary modes at 2 of the 6 wavevectors that were calculated. The lowest calculated mode is 25i cm⁻¹ at Z. It has 93% of its kinetic energy on K, and moves the atoms mostly perpendicular to c. K moves furthest. So the crystal would distort at 0 K, unless zero-point motion prevents it. Heat can make such a structure stable, which harmonic phonons can't show.", "The remaining notes are on the crystal's structure and ground state.", "The magnetic order is undecided, since the lowest states are too close to rank with confidence.", "The gap depends on the order: in r²SCAN and on the same k-points, another state, with opposed spins and no net moment, has a gap that is 0.09 eV wider.", "Without a U, the gap in r²SCAN of a compound with moments on an open d shell can be several times too narrow."]}, "run_times": {"this_property": ["Our DFT code, r²SCAN single point (12 atoms, 256 k-points, spin-polarised): 37 s on 4 vCPUs (AMD EPYC).", "Our DFT code, r²SCAN single point, 29 runs (spin-polarised): from 54 s (12 atoms, 256 k-points) to 3.4 min (24 atoms, 128 k-points) on 16 vCPUs (AMD EPYC), summing to 70 min.", "Our DFT code, PBEsol+U single point, 2 runs (12 atoms, spin-polarised): 9 s (36 k-points) and 18 s (150 k-points) on 4 vCPUs (AMD EPYC).", "Our DFT code, PBEsol+U relaxation (12 atoms, 36 k-points, spin-polarised, 4 steps): 14 s on 4 vCPUs (AMD EPYC).", "Our DFT code, PBEsol+U single point with band energies, 2 runs (12 atoms, 150 k-points, spin-polarised): 16 s (bands at 3 k-points) and 28 s (bands at 46 k-points) on 4 vCPUs (AMD EPYC).", "Our DFT code, PBEsol+U DFPT permittivity and Born charges with their ground state (12 atoms, 64 k-points, further k-points of its own for the field's response, spin-polarised): 48 s on 16 vCPUs (AMD EPYC).", "phonopy, phonon spectrum and thermal properties from given force constants (12 atoms): 2 s on 4 vCPUs (AMD EPYC).", "phonopy, phonon density of states from given force constants (12 atoms): 1 s on 4 vCPUs (AMD EPYC).", "Together these used 19 vCPU-hours."]}}